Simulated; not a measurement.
{"formula": "KNbS3", "space_group": "P2_1/m", "property": "relaxed structure and formation energy", "method": {"name": "r²SCAN+rVV10", "program": "dft"}, "notes": ["The hull is built from a list of measured and predicted phases of these elements, in the same method. Most of those were relaxed by a learned potential and then loosely by DFT, which in a few left the potential's cell as it was.", "In our tests the cohesive energies of 22 transition metals missed by 0.4 eV per atom on average, and a compound carries its elements' errors in proportion.", "A label such as S1 counts that element's sites, in the structure's order.", "The formation energy is relative to bcc K, bcc Nb and orthorhombic S₈.", "Our list of phases has no other structure of this formula, so none was compared."], "caution": "Some of these results are doubtful; see the notes after them.", "structure": {"cell": {"a": 6.406, "b": 6.516, "c": 6.213, "beta": 99.67}, "sites": [["K", "2e", 0.1393, 0.25, 0.3279], ["Nb", "2e", 0.5843, 0.25, 0.9439], ["S", "2e", 0.8857, 0.25, 0.816], ["S", "4f", 0.3716, 0.5098, 0.7467]], "relaxed_in": "r²SCAN+rVV10", "before_relaxation": {"source": "a guess, made by putting other elements into a known structure and scaling its cell", "space_group": "P2_1/m", "cell": {"a": 6.722, "b": 6.007, "c": 7.33, "beta": 109.99}, "sites": [["K", "2e", 0.2045, 0.25, 0.3217], ["Nb", "2e", 0.5773, 0.25, 0.9671], ["S", "2e", 0.8481, 0.25, 0.876], ["S", "4f", 0.3386, 0.5041, 0.7628]]}}, "values": {"formation_energy_eV_per_atom": -1.262, "energy_above_hull_meV_per_atom": 33, "cohesive_energy_eV_per_atom": 4.65, "band_gap_eV": 0.69, "gap_is_direct": false, "least_direct_gap_eV": 0.77, "density_g_per_cm3": 2.96, "volume_Å3_per_atom": 25.57, "magnetic_order": "none", "dimensions_of_bonding": 3, "is_polar": false, "nearest_neighbours_Å": {"Nb–S": 2.21, "K–S": 3.25}, "neighbours": {"K": "10 S at 3.25 to 3.67 Å", "Nb": "5 S (1 at 2.21, 2 at 2.38 and 2 at 2.46 Å) [NbS₅ square pyramid]", "S1": "1 Nb at 2.21 Å and 4 K (1 at 3.32, 2 at 3.38 and 1 at 3.67 Å)", "S2": "2 Nb at 2.38 and 2.46 Å (94° apart) and 3 K (1 at 3.25, 1 at 3.59 and 1 at 3.60 Å)"}, "shortest_distances_of_other_pairs_Å": {"Nb–Nb": 3.54, "K–Nb": 3.93}, "lowest_mixture_of_other_formulas": [{"formula": "KNb2S4", "space_group": "Pbcm", "share_of_atoms": 0.431, "formation_energy_eV_per_atom": -1.458, "structure_is_by_analogy": true}, {"formula": "KNbS5", "space_group": "P2_1/c", "share_of_atoms": 0.323, "formation_energy_eV_per_atom": -0.958, "structure_is_by_analogy": true}, {"formula": "K3NbS4", "space_group": "Pnma", "share_of_atoms": 0.246, "formation_energy_eV_per_atom": -1.453, "structure_is_from": "the Materials Project"}], "energy_above_that_mixture_meV_per_atom": 33}, "notes_on_the_results": {"notes": ["DFT reaches this structure both by itself and after a learned potential has taken the relaxation's first steps. No distortion of lower symmetry was looked for, except any that an order of spins or orbitals brings, so the crystal may be unstable against one.", "With a gap as narrow as this crystal's, r²SCAN+rVV10 can put the wrong valley lowest, as it does in Ge.", "The crystal's relaxation moved far from the starting structure.", "Through its 5 S, Nb shares edges with 2 Nb. That count leaves out K.", "No moments survive from a start with parallel spins.", "The band gap is indirect, from a point near k = (0.35, 0, −0.47) to the zone-boundary point k = (0, 0, 0.5). The least direct gap lies at a point near k = (0.3, 0, −0.48). Here k is in the reciprocal axes of the conventional cell.", "At its size, the gap in r²SCAN+rVV10 is typically 20 to 40% too narrow, by our tests, and can be under half the real one."], "on_the_method": {"known_error": "On compounds with a large volume per atom in our tests, it missed measured formation enthalpies by 0.06 eV per atom and volumes by 1.7% on average. Its competing phases and elements may have used any of our builds. Put on one zero, their energies agreed within 0.13 meV per atom in nine of ten, but about one magnetic run in fifty ended in another state."}}, "run_times": {"relaxation_and_ground_state": ["The learned potential PET-MAD, first guess at the structure, which DFT may not use (10 atoms): 11 s on 4 vCPUs (Intel Xeon).", "r²SCAN+rVV10 single point, 3 runs (10 atoms): from 15 s (36 k-points, spin-polarised) to 27 s (150 k-points) on 4 vCPUs (Intel Xeon), summing to 60 s.", "r²SCAN+rVV10 single point, 3 runs (10 atoms, 192 k-points): 5 to 9 s each on 16 vCPUs, summing to 21 s.", "r²SCAN+rVV10 relaxation, 6 runs (10 atoms): from 3 s (36 k-points, 2 steps) to 23 s (72 k-points, 11 steps) on 16 vCPUs, summing to 59 s.", "r²SCAN+rVV10 single point with band energies, 3 runs (10 atoms, 90 k-points): from 7 s (bands at 30 k-points) to 13 s (bands at 176 k-points) on 16 vCPUs (Intel Xeon), summing to 28 s.", "Together these used 34 vCPU-minutes."]}}